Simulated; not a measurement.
{"formula": "NaYbF4", "space_group": "P1", "property": "relaxed structure and formation energy", "method": {"name": "r²SCAN", "program": "our DFT code", "known_error": "On oxides and halides in our tests, it missed measured formation enthalpies by 0.07 eV per atom and volumes by 1% on average. Its competing phases and elements may have used any of our builds. Put on one zero, their energies agreed within 0.13 meV per atom in nine of ten, but about one magnetic run in fifty ended in another state."}, "notes": ["A learned potential took the relaxation's first steps, and DFT finished it. No distortion of lower symmetry was looked for, except any that an order of spins or orbitals brings, so the crystal may be unstable against one.", "The values with spin–orbit coupling rest on a further run, with no atom moved and the spins started along c. All the others leave it out. In our tests on six compounds, our DFT code and VASP differed by 0.01 eV per atom on average in the coupling's effect on the formation energy.", "The hull is built from a list of measured and predicted phases of these elements, in the same method. Most of those were relaxed by a learned potential and then loosely by DFT, which in a few left the potential's cell as it was.", "A label such as Na1 counts that element's sites, in the structure's order.", "The formation energy is relative to bcc Na, fcc Yb and F₂ molecules.", "r²SCAN binds trivalent Yb too weakly, by about 0.6 eV for each Yb atom beyond its usual error, and divalent YbCl₂ by 0.4, in our tests against measurement. It also puts Yb's filled 4f levels too high, which narrows the gap of a compound of divalent Yb or closes it.", "Beside the open 4f shell of trivalent Ce, Eu or Yb, the gap in r²SCAN usually opens at the 4f levels, and was 4 to 8 times too narrow in our tests on five oxides.", "With spin–orbit coupling a gap in r²SCAN is usually too narrow, so it needn't be nearer the real one than the gap without.", "r²SCAN can choose the wrong magnetic order, or give one to a crystal that really has none."], "caution": "Some of these results are doubtful; see the notes after them.", "structure": {"cell": {"a": 5.919, "b": 6.844, "c": 6.847, "alpha": 60.95, "beta": 64.5, "gamma": 64.4}, "sites": [["Na", "1a", 0, 0, 0], ["Na", "1a", -0.0007, 0.4806, 0.4894], ["Na", "1a", 0.6649, 0.4217, 0.2315], ["Yb", "1a", 0.3353, 0.4949, 0.823], ["Yb", "1a", 0.3342, 0.9975, 0.319], ["Yb", "1a", 0.6704, 0.9159, 0.73], ["F", "1a", 0.0897, 0.7339, 0.5525], ["F", "1a", 0.0935, 0.2404, 0.0667], ["F", "1a", 0.3153, 0.8839, 0.7035], ["F", "1a", 0.3137, 0.3772, 0.2008], ["F", "1a", 0.3793, 0.2749, 0.6399], ["F", "1a", 0.3883, 0.819, 0.0927], ["F", "1a", 0.5845, 0.6254, 0.4541], ["F", "1a", 0.6091, 0.1297, 0.9457], ["F", "1a", 0.6931, 0.5424, 0.8245], ["F", "1a", 0.695, 0.0041, 0.3592], ["F", "1a", 0.931, 0.1558, 0.5186], ["F", "1a", 0.9299, 0.7024, 0.9733]], "relaxed_in": "r²SCAN", "before_relaxation": {"source": "a guess, made by putting other elements into another crystal's structure, and relaxing or resizing it with learned potentials", "space_group": "P1", "cell": {"a": 5.904, "b": 6.826, "c": 6.83, "alpha": 60.91, "beta": 64.46, "gamma": 64.4}, "sites": [["Na", "1a", 0, 0, 0], ["Na", "1a", 0.002, 0.4811, 0.4898], ["Na", "1a", 0.6679, 0.4188, 0.2341], ["Yb", "1a", 0.3343, 0.4942, 0.8255], ["Yb", "1a", 0.3376, 0.9948, 0.3211], ["Yb", "1a", 0.6704, 0.9148, 0.7341], ["F", "1a", 0.0898, 0.7313, 0.5567], ["F", "1a", 0.0952, 0.2383, 0.0666], ["F", "1a", 0.315, 0.883, 0.7064], ["F", "1a", 0.3161, 0.3738, 0.2024], ["F", "1a", 0.3805, 0.274, 0.6393], ["F", "1a", 0.3882, 0.8133, 0.097], ["F", "1a", 0.5859, 0.624, 0.4549], ["F", "1a", 0.6111, 0.1251, 0.9469], ["F", "1a", 0.694, 0.539, 0.8274], ["F", "1a", 0.6963, 0.0016, 0.3603], ["F", "1a", 0.9318, 0.1546, 0.5207], ["F", "1a", 0.9316, 0.699, 0.9778]]}}, "values": {"formation_energy_eV_per_atom": -3.774, "energy_above_hull_meV_per_atom": 5, "cohesive_energy_eV_per_atom": 4.88, "band_gap_eV": 1.11, "gap_is_direct": true, "least_direct_gap_eV": 1.11, "density_g_per_cm3": 6.46, "volume_Å3_per_atom": 11.66, "magnetic_order": "ferromagnetic", "kind_of_order_is_decided_in_this_method": false, "net_moment_μB_per_formula_unit": 1.0, "formation_energy_with_spin_orbit_eV_per_atom": -3.794, "band_gap_with_spin_orbit_eV": 0.79, "dimensions_of_bonding": 3, "is_polar": true, "nearest_neighbours_Å": {"Na–F": 2.22, "Yb–F": 2.25}, "neighbours": {"Na1": "8 F (6 at 2.22 to 2.35 and 2 at 3.01 to 3.09 Å) [1 more F at 3.20 Å]", "Na2": "6 F at 2.22 to 2.44 Å [1 more F at 3.09 Å]", "Na3": "9 F at 2.31 to 2.52 Å", "Yb1, Yb2 and Yb3": "9 F at 2.25 to 2.37 Å [YbF₉ tricapped trigonal prism]", "F1, F3 and F8": "1 Na at 2.22 to 2.29 Å and 3 Yb at 2.28 to 2.37 Å", "F2, F4, F7, F10 and F11": "2 Na at 2.22 to 2.52 Å and 2 Yb at 2.25 to 2.29 Å", "F5": "2 Yb at 2.26 and 2.27 Å and 3 Na (1 at 2.44, 1 at 2.52 and 1 at 3.01 Å)", "F6, F9 and F12": "2 Yb at 2.25 to 2.28 Å and 2 Na at 2.29 to 2.49 Å"}, "shortest_distances_of_other_pairs_Å": {"Na–Na": 3.4, "Yb–Yb": 3.45, "Na–Yb": 3.46}, "lowest_mixture_of_other_formulas": [{"formula": "YbF3", "space_group": "Pnma", "share_of_atoms": 0.667, "formation_energy_eV_per_atom": -4.123, "structure_is_from": "the Materials Project"}, {"formula": "NaF", "space_group": "Fm-3m", "share_of_atoms": 0.333, "formation_energy_eV_per_atom": -2.951, "structure_is_from": "the Materials Project"}], "energy_above_that_mixture_meV_per_atom": -41}, "measured": ["Measured on NaYbF4 (alloy, P-6): formation enthalpy -2253 kJ/mol, or -3.891 eV/atom (298 K, oxide melt solution calorimetry).", "Measured on NaYbF4 (alloy, P-6): formation enthalpy -2253 kJ/mol (298 K, oxide melt solution calorimetry)."], "notes_on_the_results": {"notes": ["The lowest orders that were compared lie within 1 meV per magnetic atom of each other, so in this method the crystal would order only below about 10 K, if at all, unless other pairs of spins couple more strongly.", "Through its 8 F, Na1 shares faces with 2 Yb, edges with 2 Na and 5 Yb, and corners with 4 Na and 2 Yb. Through its 6 F, Na2 shares edges with 3 Na and 4 Yb, and corners with 1 Na (Na–F–Na 139°) and 5 Yb. Through its 9 F, Na3 shares faces with 2 Yb, edges with 3 Na and 6 Yb, and corners with 5 Na. Through their 9 F, Yb1 and Yb2 each share faces with 2 Yb, edges with 7 Na and 3 Yb, and corners with 2 Na. Through its 9 F, Yb3 shares faces with 4 Na, edges with 1 Na and 6 Yb, and corners with 3 Na.", "The crystal lies 5 meV per atom above another structure of this formula, one from the Materials Project in space group I4_1/amd. That structure has a formation energy of −3.779 eV per atom and 12.6 Å³ per atom, and is listed with 12 atoms in its primitive cell. On its own mesh of k-points, that structure's gap is 1.3 eV in r²SCAN (a full calculation may find another magnetic order, and a gap that differs by about 1 eV).", "The relaxed crystal is itself among the listed phases, one built by analogy with a form of NaYF₄.", "The magnetic order is undecided, since the lowest states are too close to rank with confidence.", "The band gap is direct, at the zone-boundary point k = (0.5, 0, 0). Both edges of the gap belong to the minority spin. Here k is in the reciprocal axes of the conventional cell."]}, "run_times": {"relaxation_and_ground_state": ["The learned potential PET-MAD, first guess at the structure, which DFT may not use (18 atoms): 13 s on 4 vCPUs (Intel Xeon).", "Our DFT code, r²SCAN single point, 36 runs (spin-polarised): from 17 s (36 atoms, 18 k-points, light settings) to 3.2 min (36 atoms, 96 k-points) on 16 vCPUs, summing to 24 min.", "Our DFT code, r²SCAN single point, 8 runs (18 atoms, 36 k-points, light settings): from 16 s to 52 s (spin-polarised) on 4 vCPUs (Intel Xeon), summing to 5.3 min.", "Our DFT code, r²SCAN relaxation (18 atoms, 48 k-points, spin-polarised, 6 steps): 33 s on 16 vCPUs (Intel Xeon).", "Our DFT code, r²SCAN single point with band energies, 3 runs (18 atoms, spin-polarised): from 30 s (36 k-points, bands at 16 k-points) to 2.8 min (192 k-points, bands at 161 k-points) on 16 vCPUs (Intel Xeon), summing to 4.8 min.", "Our DFT code, r²SCAN+SOC single point with band energies, 2 runs (18 atoms, 36 k-points): 2.4 min (with a search for the band edges over many further k-points) and 2.4 min (bands at 16 k-points) on 16 vCPUs (Intel Xeon).", "Together these used 9.4 vCPU-hours."]}}